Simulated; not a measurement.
{"formula": "ZrNb2C2", "space_group": "Immm", "property": "electron–phonon coupling and superconductivity", "method": {"name": "Harmonic phonons and their coupling to the electrons by linear response in r²SCAN, without spin–orbit coupling, and then the isotropic Eliashberg equations, with an assumed μ* of 0.13, the conventional value (arXiv:cond-mat/9604124), which we take at the phonons' root mean square energy", "program": "dft", "known_error": "In our tests on 39 superconductors it gave 0.3 to 5.5 times the measured transition temperature, and typically 1.3 times, on 20 its λ was typically 1.5 times the value inferred from experiment, and a few metals that hardly superconduct, or don't, got transitions of up to 12 K."}, "notes": ["The mesh of phonons stands for a supercell 12 Å wide. The electrons' smearing of 0.4 eV, with which the phonons were calculated, can hide a weak charge-density wave. For the sums over the Fermi surface, the phonons and their coupling were interpolated onto a much denser mesh.", "With an eighth of the points on the mesh for the Fermi surface, λ comes out within 1%. The full mesh's density of states is within 3% of the converged one. The phonons' own mesh wasn't refined. At q = (0, 0.5, 0.5) and q = (0.5, 0, 0.5) in the reciprocal axes of the cell that is given, where a distortion would double the primitive cell, the phonons are merely interpolated, so an instability there could be missed.", "A transition temperature of zero means that none was found down to 0.1 K."], "structure": {"cell": {"a": 3.249, "b": 4.37, "c": 9.975}, "sites": [["Zr", "2a", 0, 0, 0], ["Nb", "4i", 0, 0, 0.3136], ["C", "4j", 0.5, 0, 0.1678]], "relaxed_in": "r²SCAN", "starting_structure": "a calculated one from the Alexandria database"}, "values": {"electron_phonon_coupling_lambda": 0.29, "lambda_by_the_element_that_moves": {"Zr": 0.07, "Nb": 0.14, "C": 0.08}, "three_lowest_branches_share_of_lambda_percent": 28, "most_strongly_coupled_share_of_the_zone_that_gives_half_of_lambda_percent": 41, "superconducting_temperature_K": 0.0, "superconducting_temperature_at_other_mu_star_K": {"0.10": 0, "0.16": 0}, "superconducting_temperature_anisotropic_K": 0.0, "sommerfeld_coefficient_with_phonon_enhancement_mJ_per_K2_per_mol_of_formula_units": 4.4, "states_of_both_spins_at_fermi_level_per_eV_per_atom": 0.29, "plasma_energy_eV": 4.1, "root_mean_square_fermi_speed_1e6_m_per_s": 0.56, "coupling_weighted_logarithmic_mean_phonon_energy_meV": 31, "coupling_weighted_root_mean_square_phonon_energy_meV": 44, "lambda_times_mean_square_phonon_energy_meV2": 560, "phonon_energy_below_which_half_of_lambda_lies_meV": 27, "highest_phonon_energy_meV": 82}, "ground_state": {"method": "r²SCAN", "program": "dft", "energy_above_hull_meV_per_atom": 19, "magnetic_order": "none"}, "run_times": {"this_property": ["r²SCAN single point, 2 runs (5 atoms): 5 s (144 k-points) and 7 s (1,296 k-points) on 4 vCPUs.", "r²SCAN relaxation (5 atoms, 540 k-points, 4 steps): 16 s on 4 vCPUs (Intel Xeon Platinum 8259CL).", "r²SCAN DFPT electron–phonon coupling with its ground state, Boltzmann resistivity and Eliashberg equations (5 atoms, 864 k-points, 32-point q-mesh, 16,384-point fine k- and q-mesh): 44 min on 60 vCPUs (Intel Xeon).", "Together these used 44 vCPU-hours."]}}